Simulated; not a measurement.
{"formula": "Ba2In3Ge", "space_group": "Cm", "property": "orbital make-up of the electronic states", "method": {"name": "r²SCAN, with Löwdin's projections of the states", "program": "our DFT code", "known_error": "In our tests on 61 crystals, our DFT code and VASP agreed within 0.05 eV on a centre and 1 point on a share nine times in ten, but another choice of orbitals often changes a share by 10 to 60% of itself, and typically moves a centre by 0.1 eV, or by 0.3 for an early metal's d and 0.7 for a metal's p."}, "notes": ["Our DFT code projects the states on free atoms' orbitals, made orthogonal by Löwdin's method, and our own script averages over energy, so counts and shares are approximate.", "A shell's centre is the mean energy of the middle 80% of its filled states, over all its element's atoms, and its marks are the means around their 10% and 90% points. Its count includes its share of the bonds, so a formally empty shell has one too.", "Energies are from the Fermi level, and states are counted down to −17 eV. A shell may have gaps between its marks, so its centre is a mean and needn't be a level. Weight in a distant band can pull a mark far out, and the centre too.", "Densities of states are of both spins, and are converged to about 5%, except beside narrow peaks and in dips. Those at the Fermi level are averaged over about 0.1 eV, so beside a steep edge they take in its tail.", "The rest of the states lies in shells that aren't named, such as most elements' outer s, or in no orbital, as between the atoms. Most metals' empty p shells aren't projected on, so their neighbours' counts and shares take in part of that weight.", "The empty d shell of Ba is projected on for the shares, and not for the counts.", "The d shell of Ba is wide enough to take in part of the neighbours' states, so its weight at the Fermi level can be too high.", "These states are calculated without spin–orbit coupling, which would split Ba 5p and In 5p."], "structure": {"cell": {"a": 12.062, "b": 4.792, "c": 8.189, "beta": 126.57}, "sites": [["Ba", "2a", 0, 0, 0], ["Ba", "2a", 0.1124, 0, 0.6491], ["In", "2a", 0.4011, 0, 0.2454], ["In", "2a", 0.3687, 0, 0.5768], ["In", "2a", 0.7053, 0, 0.3881], ["Ge", "2a", 0.7417, 0, 0.0696]], "relaxed_in": "r²SCAN", "starting_structure": "a calculated one from the Alexandria database"}, "values": {"filled_shells": {"Ba 5p": {"electrons_per_atom": 5.9, "centre_eV": -14.03, "lower_mark_eV": -14.4, "upper_mark_eV": -13.7}, "In 5s": {"electrons_per_atom": 1.3, "centre_eV": -5.38, "lower_mark_eV": -7.9, "upper_mark_eV": -2.4}, "In 5p": {"electrons_per_atom": 2.4, "centre_eV": -2.31, "lower_mark_eV": -8.0, "upper_mark_eV": -0.4}, "Ge 4s": {"electrons_per_atom": 1.6, "centre_eV": -8.05, "lower_mark_eV": -9.1, "upper_mark_eV": -4.2}, "Ge 4p": {"electrons_per_atom": 3.2, "centre_eV": -2.07, "lower_mark_eV": -5.4, "upper_mark_eV": -0.5}}, "states_at_the_fermi_level_per_eV_per_atom": 0.39, "mean_states_per_eV_per_atom_in_ranges_from_the_fermi_level": {"−1.5 to 0 eV": 0.53, "−0.3 to 0 eV": 0.52, "0 to 0.3 eV": 0.34, "0 to 1.5 eV": 0.46}, "shares_at_the_fermi_level_percent": {"In 5p": 40, "Ba 5d": 34, "Ge 4p": 17, "In 5s": 4, "Ge 4s": 2, "the rest": 4}, "states_at_the_fermi_level_per_eV_per_atom_of_its_element": {"Ba 5d": 0.39, "In 5s": 0.03, "In 5p": 0.31, "Ge 4s": 0.035, "Ge 4p": 0.39}}, "ground_state": {"method": "r²SCAN", "program": "our DFT code", "energy_above_hull_meV_per_atom": 70, "magnetic_order": "none"}, "notes_on_the_results": {"notes": ["Within 1.5 eV of the Fermi level the density of states, per eV and atom and averaged over about 0.1 eV, is highest (0.80) at the upper end of that range. Within 1.5 eV of the Fermi level it is lowest (0.20) at +0.50 eV."]}, "run_times": {"this_property": ["Our DFT code, r²SCAN single point with density of states, 2 runs (6 atoms, 9×9×9 k-mesh, 16×16×16 k-mesh for the density of states): 94 to 96 s each on 16 vCPUs (AMD EPYC).", "Of these, the runs added for the analysis of the shells (methods run: r²SCAN) used 26 vCPU-minutes.", "Of these, the runs added for the analysis of the Fermi level (methods run: r²SCAN) used 25 vCPU-minutes.", "A calculation may also rest on runs that weren't added for it."]}}